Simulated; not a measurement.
{"formula": "NaPb2NpO6", "space_group": "P2_1/c", "property": "refractive index and optical absorption", "method": {"name": "r²SCAN with spin–orbit coupling, by independent particles, with the shift that would give HSE06's gap without the coupling, and without excitons, local fields or phonons", "program": "dft", "known_error": "In our tests it missed 15 measured gaps of compounds of Tl, Pb or Bi by 0.4 eV on average, mostly too low, and eight refractive indices were 4% too high."}, "notes": ["Each transition is smeared by 0.1 eV, which limits how well an onset is placed.", "The remaining notes are on the crystal's structure and ground state.", "Where empty 5f levels set the gap, that in r²SCAN can be far narrower than a hybrid functional's, and we haven't tested it against measurement.", "With spin–orbit coupling a gap in r²SCAN is usually too narrow, so it needn't be nearer the real one than the gap without."], "caution": "Some of these results are doubtful; see the notes after them.", "structure": {"cell": {"a": 5.829, "b": 6.143, "c": 10.459, "beta": 123.25}, "sites": [["Na", "2a", 0, 0, 0], ["Pb", "4e", 0.2516, 0.0594, 0.731], ["Np", "2d", 0.5, 0, 0.5], ["O", "4e", 0.1817, 0.1598, 0.4828], ["O", "4e", 0.2946, 0.7361, 0.4502], ["O", "4e", 0.3621, 0.0548, 0.2648]], "relaxed_in": "r²SCAN", "starting_structure": "a calculated one from the Alexandria database"}, "values": {"refractive_index_at_long_wavelengths": 2.27, "electronic_permittivity": 5.13, "refractive_index_at_589_nm": 2.45, "refractive_index_at_589_nm_by_polarisation": {"at 22° from c": 2.38, "along b": 2.42, "at 11° from a": 2.54}, "birefringence_at_long_wavelengths": 0.139, "birefringence_at_589_nm": 0.161, "abbe_number": null, "onset_of_direct_absorption_at_1_per_μm_eV": 2.28, "onset_above_band_gap_eV": 0.03, "onset_of_direct_absorption_at_10_per_μm_eV": 3.53, "direct_absorption_at_589_nm_per_μm": 0, "efficiency_of_an_ideal_solar_cell_0.5_μm_thick_by_direct_absorption_percent": 16.4}, "ground_state": {"method": "r²SCAN", "program": "dft", "energy_above_hull_meV_per_atom": 63, "magnetic_order": "none"}, "notes_on_the_results": {"notes": ["Every transition is moved up by 1.44 eV, which without the coupling would make the least direct gap 2.49 eV, as in HSE06. The coupling narrows r²SCAN's least direct gap by 0.22 eV, to 0.83 eV, which the shift makes 2.27 eV. It narrows r²SCAN's band gap by 0.19 eV, and the same change turns the 2.44 eV in HSE06 into 2.25 eV.", "The polarisations' onsets lie close together: their spread, from where one reaches 1 per μm to where all do, is 0.03 eV.", "Up to 9 eV, the mean ε₂, smoothed by 0.1 eV, has peaks of 1.2 at 2.8 eV and 7.3 at 7.6 eV.", "The mean index rises by 0.1008 from 656 to 486 nm, for an Abbe number of 14.4, which doesn't count, since the crystal absorbs at or near those wavelengths.", "Sunlight (AM1.5G) offers 9.8 mA/cm² above the band gap of 2.25 eV, of which a film 500 nm thick on a mirror, with no reflection at its front, absorbs 9.1. With only the radiative loss of a perfect absorber with that gap, a film's efficiency would be 16.4%. That is as uncertain as the absorption near the edge.", "Without the coupling, by the same functional and shift, absorption would reach 1 per μm at 2.49 eV, which is 0.05 eV above its band gap of 2.44 eV; the index at 589 nm would be 2.37; a film's efficiency would be 11.9%.", "With an empty 5f shell, the real absorption can begin far under HSE06's gap. UO₃'s begins about 1 eV under it (Wei et al., Chem. Sci. 16, 6744, 2025), and uranyl salts absorb from 2.5 eV (Skrodzki et al., Sci. Rep. 8, 11629, 2018), though our HSE06 gives UO₂F₂ a gap of 5.0 eV. The shift exceeds the unshifted direct gap with the coupling, so the strength of the absorption near the edge is uncertain. r²SCAN misplaces the f levels of Np, so the transitions from or to them are unreliable."]}, "run_times": {"this_property": ["r²SCAN single point (20 atoms, 36 k-points): 19 s on 4 vCPUs (Intel Xeon).", "HSE06 single point with band energies (20 atoms, 60 k-points, bands at 8 k-points): 5.8 min on 16 vCPUs (Intel Xeon).", "r²SCAN+SOC single point with band energies (20 atoms, 36 k-points, with a search for the band edges over many further k-points): 15 min on 16 vCPUs (Intel Xeon).", "r²SCAN+SOC single point with independent-particle optics (20 atoms, 96 k-points, 768-point k-mesh for the optics, 178 empty bands): 43 min on 32 vCPUs (Intel Xeon).", "r²SCAN single point with independent-particle optics (20 atoms, 96 k-points, 768-point k-mesh for the optics, 89 empty bands): 3.8 min on 16 vCPUs (Intel Xeon).", "r²SCAN single point with independent-particle optics (20 atoms, 60 k-points, 89 empty bands, k·p interpolation between the k-points): 13 min on 4 vCPUs (Intel Xeon).", "Together these used 30 vCPU-hours."]}}